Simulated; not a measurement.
{"formula": "Sr2DySbO6", "space_group": "P2_1/c", "property": "Bader charges", "method": {"name": "r²SCAN, with Bader's analysis of the density", "program": "our DFT code", "known_error": "In our tests on ten compounds of lanthanides with 4f in the core, our DFT code's charge on the lanthanide was 0.03 to 0.08 e higher than VASP's, and no other element's differed by more."}, "notes": ["A Bader charge is not an oxidation state: in a salt it's usually smaller, and in an alloy it also counts how the atoms share the space.", "Our own script averages the atoms' charges, and gives any maximum of the density on a bond between two like atoms of a non-metal or metalloid to those atoms.", "The values leave out spin–orbit coupling.", "The remaining notes are on the crystal's structure and ground state.", "Dy is calculated as trivalent, with its 4f electrons held in the core, so their moment and levels are left out. Its PAW file is pslibrary's, regenerated with an added f projector that was set by agreement with VASP.", "The gap in r²SCAN is usually too narrow, but the 4f levels that are left out, above all Pr's and Tb's, can really lie inside a wide gap, and make the real one narrower still.", "The ground state's values with spin–orbit coupling are our DFT code's without it, plus the changes that VASP finds in r²SCAN, since our DFT code can't add it with our PAW files that hold 4f electrons in the core."], "caution": "The crystal's structure or ground state is in some doubt; see the notes after the results.", "values": {"mean_charges_e": {"Sr": 1.62, "Dy": 2.17, "Sb": 3.05, "O": -1.41}, "mean_basin_volumes_Å3": {"Sr": 16.6, "Dy": 12.9, "Sb": 8.8, "O": 14.3}}, "structure": {"cell": {"a": 5.815, "b": 5.865, "c": 10.07, "beta": 125.04}, "sites": [["Sr", "4e", 0.2583, 0.0329, 0.7505], ["Dy", "2a", 0, 0, 0], ["Sb", "2d", 0.5, 0, 0.5], ["O", "4e", 0.1894, 0.02, 0.2651], ["O", "4e", 0.2683, 0.7007, 0.039], ["O", "4e", 0.3437, 0.2279, 0.0413]], "relaxed_in": "r²SCAN", "starting_structure": "a calculated one from the Materials Project"}, "ground_state": {"method": "r²SCAN", "program": "our DFT code", "energy_above_hull_meV_per_atom": 0, "magnetic_order_without_4f_moments": "none"}, "notes_on_the_results": {"notes": ["The remaining notes are on the crystal's structure and ground state.", "Learned potentials relaxed some other structures of this formula and put them higher, and DFT didn't calculate them, so one may still be lower."]}, "run_times": {"this_property": ["Our DFT code, r²SCAN single point with Bader charges (20 atoms, 150 k-points): 15 s on 16 vCPUs (AMD EPYC)."]}}